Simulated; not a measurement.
{"formula": "MgMnSnF6", "space_group": "P312", "property": "phonon spectrum", "method": {"name": "harmonic phonons by finite displacements in r²SCAN+U", "program": "Our DFT code for the forces and phonopy 4.13 for the interpolation, with our own scripts for the force constants and sums", "known_error": "In our tests of r²SCAN, 11 of 136 crystals with a measured structure had an imaginary mode, and in 7 crystals whose lowest mode was at 20i to 73i cm⁻¹, VASP's lay within 9 cm⁻¹ of it."}, "notes": ["The force constants are from frozen waves at 4 distinct wavevectors, on a superlattice that is at least 10 Å across.", "The LO–TO splitting is from Born charges and ε∞ found by perturbation theory in our DFT code with PBEsol+U, on the crystal as relaxed in PBEsol+U, with a U of 3.9 eV on Mn, so the longitudinal modes and the highest frequency are less sure than the rest.", "The optical frequencies at Γ are without the shift of the longitudinal modes.", "The zone's boundary is listed only where a wave doubles the cell.", "The dispersion's lines are in the reciprocal axes of the conventional cell, and run from Γ up to the wave that doubles the primitive cell. A point with * is interpolated, which is least sure for the lowest branches, and can make a real mode imaginary. At ζ = 0 the longitudinal modes have their shift for that direction.", "A negative frequency is an imaginary one.", "The values leave out spin–orbit coupling.", "The remaining notes are on the crystal's structure and ground state.", "In our tests on five chlorides and bromides, the gap in r²SCAN with a U was up to 1.5 eV too narrow. We have tested no fluoride, whose gap may be several eV too narrow.", "r²SCAN+U can choose the wrong magnetic order, or give one to a crystal that really has none."], "caution": "Some of these results are doubtful; see the notes after them.", "values": {"has_imaginary_modes": true, "most_imaginary_frequency_cm-1": -28, "most_imaginary_at": "L", "highest_frequency_cm-1": 506, "optical_frequencies_at_gamma_cm-1": [61, 90, 90, 113, 126, 126, 137, 176, 176, 198, 198, 209, 273, 273, 293, 293, 324, 351, 351, 382, 386, 424, 424, 426], "highest_longitudinal_frequency_at_gamma_cm-1": 506, "frequencies_at_zone_boundary_cm-1": {"L": [-28, 58, 72, 80, 82, 90, 94, 121, 138, 157, 161, 172, 199, 213, 269, 270, 284, 286, 321, 333, 337, 369, 382, 405, 408, 444, 447], "M": [-10, 43, 75, 84, 86, 95, 109, 133, 157, 163, 185, 192, 201, 237, 243, 268, 275, 284, 318, 322, 337, 350, 383, 408, 418, 427, 498], "A": [78, 78, 85, 85, 96, 104, 104, 131, 136, 150, 198, 198, 244, 260, 260, 272, 272, 283, 283, 330, 330, 352, 381, 412, 412, 416, 498]}, "dispersion_cm-1": {"(ζ, 0, 0)": {"ζ = 0": [0, 0, 0, 61, 90, 113, 125, 126, 137, 147, 176, 178, 198, 209, 245, 273, 273, 293, 296, 324, 351, 382, 386, 391, 424, 426, 506], "ζ = 1/4*": [-11, 43, 68, 83, 84, 103, 110, 125, 135, 158, 187, 196, 200, 211, 239, 273, 273, 296, 300, 319, 344, 379, 382, 399, 421, 425, 502], "ζ = 1/3*": [-19, 50, 71, 79, 92, 99, 111, 127, 142, 159, 187, 192, 205, 226, 235, 271, 271, 298, 302, 319, 340, 369, 382, 404, 419, 426, 500], "ζ = 1/2": [-10, 43, 75, 84, 86, 95, 109, 133, 157, 163, 185, 192, 201, 237, 243, 268, 275, 284, 318, 322, 337, 350, 383, 408, 418, 427, 498]}, "(ζ, ζ, 0)": {"ζ = 0": [0, 0, 0, 61, 90, 113, 125, 126, 137, 147, 176, 178, 198, 209, 245, 273, 273, 293, 296, 324, 351, 382, 386, 391, 424, 426, 506], "ζ = 1/3*": [60, 65, 69, 72, 84, 92, 102, 144, 166, 173, 180, 204, 206, 231, 246, 269, 282, 282, 302, 307, 337, 351, 384, 387, 423, 465, 478], "ζ = 1/2": [-10, 43, 75, 84, 86, 95, 109, 133, 157, 163, 185, 192, 201, 237, 243, 268, 275, 284, 318, 322, 337, 350, 383, 408, 418, 427, 498]}, "(0, 0, ζ)": {"ζ = 0": [0, 0, 0, 61, 90, 90, 126, 126, 129, 176, 176, 198, 198, 209, 217, 273, 273, 293, 293, 349, 351, 351, 386, 424, 424, 426, 491], "ζ = 1/4*": [43, 45, 63, 96, 98, 98, 113, 120, 134, 178, 188, 195, 211, 222, 237, 269, 272, 286, 299, 342, 347, 351, 383, 413, 421, 422, 495], "ζ = 1/2": [78, 78, 85, 85, 96, 104, 104, 131, 136, 150, 198, 198, 244, 260, 260, 272, 272, 283, 283, 330, 330, 352, 381, 412, 412, 416, 498]}}, "density_of_states": {"bin_width_cm-1": 40, "percent_of_modes": [2, 10, 14, 9, 10, 7, 10, 9, 8, 7, 9, 3, 2], "percent_imaginary": 0.2}, "mean_frequency_cm-1": null, "zero_point_energy_meV_per_atom": null, "vibrational_entropy_J_per_K_mol_atoms": null, "isochoric_heat_capacity_J_per_K_mol_atoms": null}, "structure": {"cell": {"a": 5.43, "c": 5.032}, "sites": [["Mg", "1a", 0, 0, 0], ["Mn", "1c", "1/3", "2/3", 0], ["Sn", "1f", "2/3", "1/3", 0.5], ["F", "6l", 0.0189, 0.3161, 0.7831]], "relaxed_in": "r²SCAN+U (U = 1.7 eV on Mn)", "starting_structure": "a calculated one from the Alexandria database"}, "ground_state": {"method": "r²SCAN+U", "program": "our DFT code", "energy_above_hull_meV_per_atom": 70, "magnetic_order": "ferromagnetic", "kind_of_order_is_decided_in_this_method": false}, "notes_on_the_results": {"notes": ["There are imaginary modes at 2 of the 4 wavevectors that were calculated. The lowest calculated mode is 28i cm⁻¹ at L. It has 52% of its kinetic energy on F, 20% on Sn and 19% on Mn. F moves furthest. So the crystal would distort at 0 K, unless zero-point motion prevents it. Heat can make such a structure stable, which harmonic phonons can't show.", "The sums over the modes don't count as values, since they need every mode to be real. With every imaginary mode, which is 0.2% of all, taken as a real one of the same size, the sums over the zone give a mean frequency of 233 cm⁻¹, a zero-point energy of 43.3 meV per atom, and at 298 K an entropy of 28.7 and a heat capacity of 22.0 J/(K·mol of atoms).", "The forces are those of its calculated ferromagnetic order at 0 K.", "The remaining notes are on the crystal's structure and ground state.", "The magnetic order is undecided, since the lowest states are too close to rank with confidence.", "The gap depends on the order: in r²SCAN+U and on the same k-points, another state, with opposed spins and no net moment, has a gap that is 0.28 eV wider."]}, "run_times": {"this_property": ["Our DFT code, r²SCAN+U single point, 13 runs (9 atoms, 96 k-points, spin-polarised): 21 to 31 s each on 4 vCPUs (AMD EPYC), summing to 6.1 min.", "Our DFT code, r²SCAN+U single point, 34 runs (18 atoms, 48 k-points, spin-polarised): 11 to 16 s each on 16 vCPUs (AMD EPYC), summing to 7.8 min.", "Our DFT code, PBEsol+U single point (9 atoms, 81 k-points, spin-polarised): 7 s on 4 vCPUs (AMD EPYC).", "Our DFT code, PBEsol+U relaxation (9 atoms, 81 k-points, spin-polarised, 5 steps): 13 s on 4 vCPUs (AMD EPYC).", "Our DFT code, PBEsol+U relaxation (9 atoms, 392 k-points, spin-polarised, 2 steps): 9 s on 16 vCPUs (AMD EPYC).", "Our DFT code, PBEsol+U single point with band energies, 3 runs (9 atoms, 392 k-points, spin-polarised): from 25 s (bands at 21 k-points) to 30 s (bands at 67 k-points) on 4 vCPUs (AMD EPYC), summing to 81 s.", "Our DFT code, PBEsol+U DFPT permittivity and Born charges with their ground state (9 atoms, 81 k-points, further k-points of its own for the field's response, spin-polarised): 44 s on 4 vCPUs (AMD EPYC).", "phonopy, phonon spectrum and thermal properties from given force constants (9 atoms): 4 s on 4 vCPUs (AMD EPYC).", "phonopy, phonon density of states from given force constants (9 atoms): 4 s on 4 vCPUs (AMD EPYC).", "phonopy, phonon dispersion from given force constants (9 atoms): 2 s on 4 vCPUs (AMD EPYC).", "Together these used 2.7 vCPU-hours."]}}